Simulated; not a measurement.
{"formula": "Pd2Se3", "space_group": "R-3c", "property": "electric field gradients and quadrupole couplings", "method": {"name": "r²SCAN", "program": "dft", "known_error": "In our tests on 74 crystals, 83 quadrupole couplings of various elements lay typically 10% from the measured ones, and within 25% four times in five, though small ones can be far off."}, "notes": ["The gradients are for atoms at rest. Vzz is the tensor's principal value of largest size."], "structure": {"cell": {"a": 6.479, "c": 16.862}, "sites": [["Pd", "12c", 0, 0, 0.153], ["Se", "18e", 0.3055, 0, 0.25]], "relaxed_in": "r²SCAN", "starting_structure": "a calculated one from the Alexandria database"}, "values": {"sites": {"Pd": {"Vzz_1e21_V_per_m2": null}, "Se": {"Vzz_1e21_V_per_m2": -19.4, "asymmetry": 0.05, "Vzz_axis": "at 72° to its shortest bond (to Pd)"}}}, "ground_state": {"method": "r²SCAN", "program": "dft", "energy_above_hull_meV_per_atom": 56, "magnetic_order": "none"}, "notes_on_the_results": {"notes": ["In 10²¹ V/m², Vzz comes out as −0.2 (asymmetry 0.00) at Pd. That isn't given as a value, since it's what is left of large parts that cancel, on which our codes have disagreed.", "Among the atoms of Se, Vzz lies along 3 different directions.", "By Löwdin's projections, Se's p orbital along the axis of Vzz holds 1.58 electrons, and the two across it 1.38 each on average. These counts move charge from anions to cations, so they compare only between sites with like neighbours, and to about 0.03 electron. In our tests such counts followed large changes of a gradient, but not always those of about 10%.", "The remaining notes are on the crystal's structure and ground state.", "Another structure of this formula, one from OQMD in space group Pmmn, lies 46 meV per atom below the crystal."]}, "run_times": {"this_property": ["r²SCAN single point with electric field gradients, 2 runs (10 atoms): 9 s (1,024 k-points) and 16 s (13×13×13 k-mesh) on 16 vCPUs (AMD EPYC).", "r²SCAN single point (10 atoms, 448 k-points): 27 s on 4 vCPUs (AMD EPYC).", "Together these used 8.5 vCPU-minutes."]}}